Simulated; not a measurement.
{"material": "amorphous In₆₇Ga₁₄Zn₁₁Al₈ oxide", "nominal_atomic_percent": {"Al": 3.27, "Ga": 5.73, "In": 27.4, "O": 59.1, "Zn": 4.5}, "how_its_cells_were_made": "The learned potential PET-MAD-S 1.6 cooled 6 melts of about 99 atoms (starting temperature 3000 to 3300 K) at 66 to 210 K/ps, with its pressure corrected to DFT's, to 45% of their starting temperature, and then to 300 K in a few ps. VASP, in r²SCAN+rVV10 without spin, then relaxed each glass's atoms and volume at 0 K. Springs kept the hot anions from pairing. So fast a quench leaves more disorder than a real glass has, and the composition may really crystallise or unmix.", "cell": "Number 5 of 6. One cell's values scatter about the glass's.", "atoms_in_the_cell": {"Al": 3, "Ga": 6, "In": 27, "O": 58, "Zn": 4}, "structure": {"method": "A learned potential's quench, last relaxed in r²SCAN+rVV10 by our DFT code.", "cubic_cell_side_angstrom": 10.752, "positions_angstrom": {"Al": [[4.28, 6.55, 6.23], [0.33, 1.97, 6.8], [6.9, 6.37, 4.45]], "Ga": [[6.31, 10.29, 9.38], [0.77, 10.4, 8.89], [4.2, 9.56, 6.93], [0.09, 3.32, 3.76], [2.1, 4.36, 6.1], [7.1, 9.15, 6.5]], "In": [[5.37, 0.91, 1.44], [5.86, 0.42, 4.41], [9.78, 7.46, 5.25], [5.69, 5.5, 1.76], [0.89, 9.21, 2.62], [0.49, 1.42, 0.95], [2.8, 3.61, 1.25], [8.67, 1.91, 9.3], [1.61, 7.31, 7.85], [9.46, 0.44, 4.58], [2.15, 6.1, 3.33], [4.04, 8.62, 3.74], [4.99, 3.77, 4.29], [2.64, 1.39, 4.22], [8.04, 3.19, 2.43], [6.44, 8.34, 1.52], [4.83, 1.89, 7.01], [5.37, 3.41, 9.67], [9.65, 6.37, 2.17], [3.18, 9.28, 0.28], [9.17, 8.37, 9.7], [7.88, 5.21, 10.22], [4.53, 6.54, 9.37], [8.5, 0.25, 1.19], [7.9, 2.93, 6.27], [10.05, 5.09, 7.88], [1.41, 6.61, 0.15]], "O": [[4.48, 1.8, 3.23], [7.76, 6.4, 1.14], [4.25, 2.16, 0.32], [10.47, 7.69, 0.69], [1.62, 2.68, 10.44], [3.34, 6.99, 4.79], [9.26, 2.16, 0.94], [7.52, 9.33, 8.34], [8.68, 6.57, 8.82], [7.09, 0.92, 10.34], [6.77, 4.63, 3.46], [1.45, 2.45, 2.63], [7.97, 9.17, 0.47], [9.21, 3.88, 9.38], [6.17, 5.3, 8.9], [1.17, 4.64, 4.55], [5.37, 9.89, 2.73], [5.2, 9.87, 0.11], [2.28, 10.0, 4.07], [3.02, 5.62, 7.11], [2.56, 8.82, 6.82], [4.85, 7.6, 7.57], [7.62, 10.61, 5.44], [0.93, 3.55, 7.31], [10.16, 0.38, 9.96], [6.66, 2.53, 8.13], [1.11, 0.53, 7.33], [1.76, 10.52, 1.25], [5.42, 9.12, 5.53], [9.77, 4.36, 2.61], [6.14, 2.36, 5.38], [6.63, 3.86, 0.67], [3.68, 4.8, 10.3], [5.16, 7.08, 0.51], [0.98, 5.64, 9.12], [5.65, 5.62, 5.6], [1.43, 5.22, 1.59], [3.38, 3.16, 5.5], [0.38, 7.35, 3.48], [5.11, 10.72, 8.05], [9.04, 2.5, 4.32], [7.14, 1.19, 2.58], [8.47, 6.86, 3.79], [2.53, 10.43, 9.41], [3.97, 0.47, 5.73], [10.03, 10.63, 2.61], [7.63, 7.45, 6.03], [2.73, 8.0, 2.02], [5.81, 7.21, 3.23], [2.75, 7.66, 9.72], [10.32, 9.48, 5.33], [8.48, 4.86, 6.48], [3.69, 2.8, 8.44], [9.38, 1.82, 7.24], [3.92, 4.73, 2.7], [0.21, 6.47, 6.56], [0.63, 1.79, 5.05], [0.15, 8.7, 8.64]], "Zn": [[3.01, 1.45, 9.67], [1.36, 9.92, 5.86], [7.17, 6.07, 7.37], [2.17, 4.06, 9.04]]}}, "density": {"method": "The volume that VASP's r²SCAN+rVV10 gave after the learned potential's quench.", "known_error": "It was 4% from the measured density (root mean square) in 45 oxide glasses and dense films.", "g_per_cm3": 6.4}, "thermal_conductivity": {"method": "Calculated by the harmonic theory of Allen and Feldman, in r²SCAN+rVV10 without spin, by our plane-wave PAW DFT code. That relaxed the cell's atoms again at its volume, to 0.003 eV/Å, and found its force constants by perturbation theory, at 500 eV and Γ. They were interpolated to 4×4×4 wavevectors, with the long-ranged forces of the Born charges. A mode's diffusivity sums its couplings to the others by the heat flux, and we gave that sum's delta function a Gaussian's standard deviation of 1.1 meV, which is four spacings of the lower half of the modes. The modes have Bose–Einstein statistics, and the structure is frozen at every temperature. Anharmonicity, the long free paths of sound waves, any electrons' heat and a film's interfaces are left out.", "known_error": "It usually reads low, and it failed its check on films. For about 55 bulk oxide glasses at room temperature, it gave a median 0.8 of the measured value, and 0.65 to 1.1 for eight in ten. About a quarter of those were measured as diffusivities, which we multiplied by our own heat capacities. For 19 oxide and nitride films the median was 0.8 too, but that range was 0.5 to 1.6, and it predicted the changes between one laboratory's films no better than assuming none. In–Zn and In–Ga–Zn oxides read 0.45 to 0.75, and no oxide of Hf or Zr could be checked. Other temperatures are nearly unchecked, and the cold values can be much lower still, as Si₃N₄'s was at 100 K.", "cautions": ["Some of these results are doubtful; see the notes after them."], "at_300_k_w_per_m_k": 0.788, "along_x_y_and_z_at_300_k_w_per_m_k": [0.817, 0.776, 0.772], "by_temperature_w_per_m_k": {"100 K": 0.445, "150 K": 0.585, "200 K": 0.68, "250 K": 0.744, "300 K": 0.788, "400 K": 0.842, "500 K": 0.87, "600 K": 0.887}, "notes_on_the_results": {"cautions": ["In this cell, the Bragg reflections are near or over our limit for a glass, so there may be some crystalline order."]}}, "dielectric_response": {"method": "Perturbation theory in r²SCAN+rVV10 by our DFT code, on a shifted 2×2×2 mesh, with the ions' part from the harmonic modes at Γ. One soft mode can dominate that part in a cell.", "known_error": "These weren't themselves checked against measurements. In 356 oxide cells both constants were a median 2% above those of a method in VASP, whose static constant erred by about 25% against measured oxides. That one was 1.6 to 1.8 times too high for five of nine films with much La or Zr, and only 0.4 to 0.6 of the four highest measured constants, those of Nb₂O₅, SrTa₂O₆, LaLuO₃ and a bismuth borate.", "electronic_dielectric_constant": 4.22, "static_dielectric_constant": 14.7, "mean_born_charges_e": {"Al": 2.88, "Ga": 3.0, "In": 3.23, "O": -2.11, "Zn": 2.18}}, "notes_on_the_results": {"remarks": ["1 of the 6 melts showed Bragg peaks at first, and ended amorphous only when cooled again, faster."]}, "run_times": ["r²SCAN+rVV10 relaxation, perturbation theory with a field and Allen–Feldman sums in our DFT code (98 atoms): 924 s on 16 vCPUs (Intel Xeon)."]}